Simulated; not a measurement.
{"formula": "CaAgGe", "space_group": "Imm2", "property": "orbital make-up of the electronic states", "method": {"name": "r²SCAN, with Löwdin's projections of the states", "program": "our DFT code", "known_error": "In our tests on 61 crystals, our DFT code and VASP agreed within 0.05 eV on a centre and 1 point on a share nine times in ten, but another choice of orbitals often changes a share by 10 to 60% of itself, and typically moves a centre by 0.1 eV, or by 0.3 for an early metal's d and 0.7 for a metal's p."}, "notes": ["Our DFT code projects the states on free atoms' orbitals, made orthogonal by Löwdin's method, and our own script averages over energy, so counts and shares are approximate.", "A shell's centre is the mean energy of the middle 80% of its filled states, over all its element's atoms, and its marks are the means around their 10% and 90% points. Its count includes its share of the bonds, so a formally empty shell has one too.", "Energies are from the Fermi level, and states are counted down to −12 eV, or −17 for Ge 4s and Ge 4p. A shell may have gaps between its marks, so its centre is a mean and needn't be a level. Weight in a distant band can pull a mark far out, and the centre too.", "Densities of states are of both spins, and are converged to about 5%, except beside narrow peaks and in dips. Those at the Fermi level are averaged over about 0.1 eV, so beside a steep edge they take in its tail.", "The rest of the states lies in shells that aren't named, such as most elements' outer s, or in no orbital, as between the atoms. Most metals' empty p shells aren't projected on, so their neighbours' counts and shares take in part of that weight.", "The empty d shell of Ca is projected on for the shares, and not for the counts.", "The d shell of Ca is wide enough to take in part of the neighbours' states, so its weight at the Fermi level can be too high."], "caution": "The crystal's structure or ground state is in some doubt; see the notes after the results.", "values": {"filled_shells": {"Ag 4d": {"electrons_per_atom": 9.8, "centre_eV": -5.65, "lower_mark_eV": -6.1, "upper_mark_eV": -4.8}, "Ge 4s": {"electrons_per_atom": 1.6, "centre_eV": -8.93, "lower_mark_eV": -10.5, "upper_mark_eV": -3.9}, "Ge 4p": {"electrons_per_atom": 3.7, "centre_eV": -2.9, "lower_mark_eV": -6.1, "upper_mark_eV": -1.1}}, "states_at_the_fermi_level_per_eV_per_atom": 0.3, "mean_states_per_eV_per_atom_in_ranges_from_the_fermi_level": {"−1.5 to 0 eV": 0.21, "−0.3 to 0 eV": 0.18, "0 to 0.3 eV": 0.4, "0 to 1.5 eV": 0.49}, "shares_at_the_fermi_level_percent": {"Ca 3d": 37, "Ge 4p": 23, "Ge 4s": 4, "Ag 4d": 4, "the rest": 33}, "states_at_the_fermi_level_per_eV_per_atom_of_its_element": {"Ca 3d": 0.33, "Ag 4d": 0.031, "Ge 4s": 0.032, "Ge 4p": 0.21}}, "structure": {"cell": {"a": 4.606, "b": 7.011, "c": 7.926}, "sites": [["Ca", "2a", 0, 0, 0], ["Ca", "2b", 0, 0.5, 0.0602], ["Ag", "4d", 0, 0.2212, 0.3661], ["Ge", "4d", 0, 0.3065, 0.6979]], "relaxed_in": "r²SCAN", "starting_structure": "a calculated one from the Open Quantum Materials Database"}, "ground_state": {"method": "r²SCAN", "program": "our DFT code", "energy_above_hull_meV_per_atom": 8, "magnetic_order": "none"}, "notes_on_the_results": {"notes": ["Within 1.5 eV of the Fermi level the density of states, per eV and atom and averaged over about 0.1 eV, is highest (0.70) at +1.30 eV. Within 1.5 eV of the Fermi level it is lowest (0.11) at −0.35 eV.", "The remaining notes are on the crystal's structure and ground state.", "The crystal lies 8 meV per atom above another structure of this formula, one from the Materials Project in space group Pnma."]}, "run_times": {"this_property": ["Our DFT code, r²SCAN single point with density of states, 2 runs (6 atoms, 9×9×9 k-mesh, 17×17×17 k-mesh for the density of states): 65 to 85 s each on 16 vCPUs (Intel Xeon).", "Of these, the runs added for the analysis of the shells (methods run: r²SCAN) used 17 vCPU-minutes.", "Of these, the runs added for the analysis of the Fermi level (methods run: r²SCAN) used 23 vCPU-minutes.", "A calculation may also rest on runs that weren't added for it."]}}